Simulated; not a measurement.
{"formula": "WFePd4", "space_group": "P4/mmm", "property": "plasma frequency and Fermi velocity", "method": {"name": "r²SCAN", "program": "The DFT code and BoltzTraP2 26.3.1", "known_error": "In our tests on 28 metals, its plasma frequencies missed the measured ones by 13% in the median and were mostly too high, most of all in the magnets Fe and FeSn, at 1.7 and 2.6 times the measured."}, "notes": ["BoltzTraP2 interpolated the bands from 338 irreducible k-points. The sums over the Fermi surface are at 300 K, without spin–orbit coupling. The plasma frequency is Drude's, unscreened. All electrons are taken to have one mean free path λ, which isn't calculated. Correlations that make electrons heavier are left out.", "These are the figures of the magnetic order that is given, and can change much with that order.", "The remaining notes are on the crystal's structure and ground state.", "r²SCAN puts the magnetic metals Cr, Fe and Co too low in energy beside many of their compounds, so one that has been made can seem unstable, most of all where that element is among its competing phases.", "r²SCAN can give a metal moments that are too large, or that the real one lacks, and can choose the wrong order."], "caution": "The crystal's structure or ground state is in some doubt; see the notes after the results.", "structure": {"cell": {"a": 2.752, "c": 11.566}, "sites": [["W", "1a", 0, 0, 0], ["Fe", "1d", 0.5, 0.5, 0.5], ["Pd", "2g", 0, 0, 0.3464], ["Pd", "2h", 0.5, 0.5, 0.167]], "relaxed_in": "r²SCAN", "starting_structure": "a calculated one from the Alexandria database"}, "values": {"plasma_frequency_eV": 5.38, "rms_fermi_velocity_1e5_m_per_s": 5.33, "resistivity_times_mean_free_path_1e-16_ohm_m2": 9.8, "lowest_plasma_frequency_eV": 2.15, "highest_plasma_frequency_eV": 6.41, "resistivity_times_mean_free_path_along_best_axis_1e-16_ohm_m2": 6.96, "resistivity_times_mean_free_path_along_worst_axis_1e-16_ohm_m2": 53.4}, "ground_state": {"method": "r²SCAN", "program": "dft", "energy_above_hull_meV_per_atom": 35, "magnetic_order": "antiferromagnetic", "kind_of_order_is_decided_in_this_method": false}, "notes_on_the_results": {"notes": ["The plasma frequency is 6.41 eV in the ab plane and 2.15 along c, with a root mean square of 5.38. On their own k-mesh, these sums have 0.57 states per eV and atom at the Fermi level.", "The resistivity times λ is 6.96 × 10⁻¹⁶ Ω m² in the ab plane and 53.4 along c, with a harmonic mean of 9.80.", "The remaining notes are on the crystal's structure and ground state.", "The magnetic order is undecided, since the lowest states are too close to rank with confidence."]}, "run_times": {"this_property": ["r²SCAN single point with band energies, 5 runs (12 atoms, 648 k-points, spin-polarised): from 17 s (bands at 66 k-points) to 65 s (bands at 320 k-points) on 16 vCPUs (AMD EPYC), summing to 3.8 min.", "BoltzTraP2, band interpolation and Boltzmann transport, 3 runs (12 atoms, 44 bands): from 20 s (66 irreducible k-points) to 27 s (338 irreducible k-points) on 4 vCPUs (Intel Xeon), summing to 70 s.", "Together these used 66 vCPU-minutes."]}}